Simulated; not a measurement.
{"formula": "C12H10BrNO", "space_group": "P-1", "property": "effective masses", "method": {"name": "r²SCAN+rVV10 without spin–orbit coupling or phonons, as the bare bands' conductivity masses, averaged over each edge's carriers at 300 K", "program": "The DFT code and BoltzTraP2 26.3.1"}, "notes": ["A carrier's mass is the harmonic mean over directions.", "The distance to the next band is the least at one k-point, among the states within 0.1 eV of the edge.", "A density-of-states mass gives the effective density of states at 300 K, and can lie under the conductivity mass where a band isn't parabolic.", "Values are capped at 50 mₑ. A heavier mass is only rough, and the interpolation's noise can make it far too light.", "Coordinates of k are in the reciprocal axes of the conventional cell.", "The remaining notes are on the crystal's structure and ground state.", "In a crystal of molecules, the gap in r²SCAN+rVV10 was typically 35 to 45% narrower than by G₀W₀ in our tests."], "caution": "Some of these results are doubtful; see the notes after them.", "structure": {"cell": {"a": 7.884, "b": 8.202, "c": 9.013, "alpha": 96.19, "beta": 100.78, "gamma": 111.38}, "sites": [["C", "2i", 0.0867, 0.4469, 0.3121], ["C", "2i", 0.1215, 0.7576, 0.3235], ["C", "2i", 0.1357, 0.6053, 0.2503], ["C", "2i", 0.1742, 0.9111, 0.2627], ["C", "2i", 0.1996, 0.6071, 0.1154], ["C", "2i", 0.2373, 0.9151, 0.127], ["C", "2i", 0.2486, 0.7608, 0.0547], ["C", "2i", 0.2592, 0.0679, 0.9085], ["C", "2i", 0.2913, 0.0794, 0.0629], ["C", "2i", 0.3006, 0.2173, 0.8248], ["C", "2i", 0.305, 0.1695, 0.6603], ["C", "2i", 0.3757, 0.2535, 0.1726], ["H", "2i", 0.0689, 0.7536, 0.4265], ["H", "2i", 0.1635, 0.0289, 0.32], ["H", "2i", 0.1729, 0.0588, 0.5997], ["H", "2i", 0.196, 0.9363, 0.8356], ["H", "2i", 0.2117, 0.4902, 0.0582], ["H", "2i", 0.2777, 0.2726, 0.2361], ["H", "2i", 0.2995, 0.7615, 0.9509], ["H", "2i", 0.3262, 0.2841, 0.6044], ["H", "2i", 0.4158, 0.1202, 0.6545], ["H", "2i", 0.434, 0.3667, 0.1192], ["O", "2i", 0.3258, 0.3692, 0.8818], ["N", "2i", 0.0502, 0.3152, 0.3587], ["Br", "2i", 0.4106, 0.7341, 0.6648]], "relaxed_in": "r²SCAN+rVV10", "starting_structure": "a measured one from the Crystallography Open Database"}, "values": {"electron_mass_mₑ": 5.0, "electron_masses_by_direction_mₑ": {"at 24° from b": 2.3, "at 26° from [111]": 8.1, "at 14° from [1−1−1]": 19}, "electron_density_of_states_mass_mₑ": 5.4, "effective_density_of_conduction_states_at_300_K_per_cm3": 3.1e+20, "conduction_bottom_at": "zone-boundary point k = (−0.5, 0.5, 0.5)", "distance_to_the_next_conduction_band_eV": 0.11, "hole_mass_mₑ": 26, "hole_masses_by_direction_mₑ": {"at 8° from c": 13, "at 14° from b": 34, "at 2° from the normal to the bc plane": "over 50"}, "hole_density_of_states_mass_mₑ": 18, "effective_density_of_valence_states_at_300_K_per_cm3": 1.9e+21, "valence_top_at": "zone-boundary point k = (−0.5, 0.5, 0.5)", "distance_to_the_next_valence_band_eV": 0.0}, "ground_state": {"method": "r²SCAN+rVV10", "program": "dft", "energy_above_hull_meV_per_atom": 287, "magnetic_order": "none"}, "notes_on_the_results": {"notes": ["Holes, whose edge lies at the zone-boundary point k = (−0.5, 0.5, 0.5): 12.7 mₑ at 8° from c, 34.2 at 14° from b and 120 at 2° from the normal to the bc plane, with a harmonic mean of 25.8. Their density-of-states mass, with all bands and valleys, is 17.9 mₑ. At the edge's own wavevector, the next band lies 0.04 eV lower. Among the states within 0.1 eV of the edge, that vertical distance falls to zero.", "HSE06 puts the valence top at zone-boundary point k = (0, 0, 0.5), so the holes' masses may differ from these.", "The remaining notes are on the crystal's structure and ground state.", "Its volume ends 8% smaller than in the measured structure from which it began. The calculation leaves out thermal and zero-point expansion."], "on_the_method": {"known_error": "We have no test on crystals of molecules or on bands as narrow as its electrons' and holes', whose masses depend strongly on the functional, and whose real carriers often hop as small polarons."}}, "run_times": {"this_property": ["r²SCAN+rVV10 single point with band energies, 5 runs (50 atoms, 3×3×3 k-mesh): from 8 s (bands at 1 k-point) to 31 s (bands at 320 k-points) on 16 vCPUs (AMD EPYC), summing to 1.7 min.", "BoltzTraP2, band interpolation and Boltzmann transport (50 atoms, 6 bands, 315 irreducible k-points): 3 s on 4 vCPUs (Intel Xeon).", "Together these used 27 vCPU-minutes."]}}